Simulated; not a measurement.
{"formula": "AuBi2", "space_group": "P-3m1", "property": "Mössbauer parameters", "of": {"nucleus": "197Au"}, "method": {"name": "r²SCAN+rVV10", "program": "dft", "known_error": "Those of linear gold(I) were 11 to 38% too small, and those of square-planar gold(III) up to 1.9 mm/s off, most of all where the measured one is near zero."}, "notes": ["Spin–orbit coupling is left out, which can move the gradients at and beside Au and Bi. In our tests it moved some heavy elements' by next to nothing, and Bi's in Bi₂Se₃ by over half.", "The line was fitted to shifts from −1.47 to +2.45 mm/s, so one outside that range may be further off."], "values": {"sites": {"Au": {"isomer_shift_mm_per_s": null, "quadrupole_splitting_mm_per_s": 0.72, "Vzz_1e21_V_per_m2": 6.82, "asymmetry": 0, "Vzz_axis": "along c"}}}, "structure": {"cell": {"a": 4.264, "c": 5.301}, "sites": [["Au", "1a", 0, 0, 0], ["Bi", "2d", "1/3", "2/3", 0.2732]], "relaxed_in": "r²SCAN+rVV10", "starting_structure": "a calculated one from the Alexandria database"}, "ground_state": {"method": "r²SCAN+rVV10", "program": "dft", "energy_above_hull_meV_per_atom": 11, "magnetic_order": "none"}, "notes_on_the_results": {"notes": ["The parameters are for atoms at rest. Velocities are for the γ ray of 77.3 keV. The splitting has the sign of eQVzz, for the ground level's tabulated quadrupole moment Q of +547 mb (Stone, IAEA, INDC(NDS)-0833, 2021).", "At Au the isomer shift comes out as +3.32 mm/s.", "By Löwdin's projections in the DFT code, Au's d orbitals hold 9.60 electrons, and dxy + dx²−y² − (dxz + dyz)/2 − dz² is −0.03, with z along the axis of Vzz. These counts move charge from anions to cations, so they compare only between sites with like neighbours, and to about 0.03 electron. A positive imbalance makes Vzz more positive, but uneven p orbitals, which aren't counted, often outweigh it.", "The isomer shift is against a source in Pt, from the density at the nucleus by a straight line that is fitted to the measured shifts of 12 sites. It misses those by nearly a fifth of their range, so the shift isn't given as a value.", "The remaining notes are on the crystal's structure and ground state.", "Another structure of this formula, one built by analogy with a form of AuSb₂, in space group Pa-3, lies 11 meV per atom below the crystal."]}, "run_times": {"this_property": ["r²SCAN+rVV10 single point with electric field gradients (3 atoms, 13,122 k-points): 78 s on 4 vCPUs (Intel Xeon).", "r²SCAN+rVV10 single point with electric field gradients on a coarser k-mesh as a check (3 atoms, 5,808 k-points): 36 s on 4 vCPUs (Intel Xeon).", "r²SCAN+rVV10 single point (3 atoms, 3,159 k-points): 38 s on 4 vCPUs (Intel Xeon).", "Together these used 10 vCPU-minutes."]}}